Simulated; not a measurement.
{"formula": "Ba6Ga2I3Br", "space_group": "C2/m", "property": "Bader charges", "method": {"name": "r²SCAN+rVV10, with Bader's analysis of the density", "program": "our DFT code", "known_error": "In our tests on over 100 crystals, our DFT code's and VASP's mean charges of an element differed by 0.01 e in the median, and by about 0.3 e at most, in perchlorates, where our DFT code's match a calculation with all the electrons."}, "notes": ["A Bader charge is not an oxidation state: in a salt it's usually smaller, and in an alloy it also counts how the atoms share the space.", "Our own script averages the atoms' charges, and gives any maximum of the density on a bond between two like atoms of a non-metal or metalloid to those atoms.", "Electrons between the atoms, as in an electride, count as an atom's unless the density has a maximum there.", "The values leave out spin–orbit coupling.", "The remaining notes are on the crystal's structure and ground state.", "Without a U, r²SCAN+rVV10 can turn an insulating oxide or halide with moments into a metal.", "r²SCAN+rVV10 can give a metal moments that are too large, or that the real one lacks, and can choose the wrong order."], "caution": "The crystal's structure or ground state is in some doubt; see the notes after the results.", "structure": {"cell": {"a": 8.376, "b": 14.443, "c": 8.842, "beta": 108.26}, "sites": [["Ba", "4i", 0.2268, 0, 0.2164], ["Ba", "8j", 0.2458, 0.328, 0.2228], ["Ga", "4g", 0, 0.1689, 0], ["I", "2c", 0, 0, 0.5], ["I", "4h", 0, 0.3402, 0.5], ["Br", "2b", 0, 0.5, 0]], "relaxed_in": "r²SCAN+rVV10", "starting_structure": "a calculated one from the Alexandria database"}, "values": {"mean_charges_e": {"Ba": 1.23, "Ga": -1.89, "I": -0.89, "Br": -0.91}, "mean_basin_volumes_Å3": {"Ba": 32.6, "Ga": 53.1, "I": 54.8, "Br": 41.7}}, "ground_state": {"method": "r²SCAN+rVV10", "program": "our DFT code", "energy_above_hull_meV_per_atom": 38, "magnetic_order": "ferrimagnetic", "kind_of_order_is_decided_in_this_method": false}, "notes_on_the_results": {"notes": ["The remaining notes are on the crystal's structure and ground state.", "In its magnetic order, a distortion strains the crystal by up to 0.2% and shifts atoms by up to 0.05 Å, which is averaged out in the structure that is given."]}, "run_times": {"this_property": ["Our DFT code, r²SCAN+rVV10 single point with Bader charges, with its SCF unconverged (24 atoms, 96 k-points, spin-polarised): 12 min on 16 vCPUs (AMD EPYC).", "Our DFT code, r²SCAN+rVV10 single point with Bader charges (24 atoms, 96 k-points, spin-polarised): 71 min on 32 vCPUs (Intel Xeon).", "Together these used 41 vCPU-hours."]}}